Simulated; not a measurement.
{"formula": "Pb", "space_group": "Fm-3m", "property": "relaxed structure and ground state", "method": {"name": "r²SCAN", "program": "dft", "spin_orbit_shift_from": {"band gap": "r²SCAN+SOC"}, "in_general": "The crystal is relaxed with density functional theory in a plane-wave PAW code, using r²SCAN, a meta-GGA functional, with spin. DFT starts from a learned potential's guess (PET-MAD or PET-OMat) where that lies near the starting structure, and from the starting structure too where the guess goes far. A few collinear magnetic orders are tried wherever a moment survives, and the relaxation keeps the starting symmetry unless such an order lowers it. All this is at 0 K, for perfectly ordered crystals, without zero-point energy, spin–orbit coupling, a Hubbard U or long-range dispersion forces."}, "values": {"volume_Å3_per_atom": 31.18, "density_g_per_cm3": 11.03, "formation_energy_eV_per_atom": -0.001, "cohesive_energy_eV_per_atom": 2.82, "band_gap_eV": 0.0, "formation_energy_with_spin_orbit_eV_per_atom": 0.001, "band_gap_with_spin_orbit_eV": 0.0, "magnetic_order": "none"}, "structure": {"cell": {"a": 4.997}, "sites": [["Pb", "4a", 0, 0, 0]], "relaxed_in": "r²SCAN", "starting_structure": "a measured one from the Crystallography Open Database", "before_relaxation": {"space_group": "Fm-3m", "cell": {"a": 4.95}, "sites": [["Pb", "4a", 0, 0, 0]]}}, "measured": ["Measured at an unlisted temperature: a = 4.950 Å (Bouad et al., Journal of Solid State Chemistry 173, 189, 2003; COD 1531228). The relaxed volume is 2.9% larger."], "notes_on_the_results": {"notes": ["Relaxed Pb: space group Fm-3m, 1 atom in the primitive cell, 31.18 Å³ per atom, 11.03 g/cm³", "Neighbours: Pb has 12 Pb at 3.53 Å [cuboctahedron].", "Formation energy: −0.001 eV per atom, from fcc Pb (space group Fm-3m).", "Magnetism: no moments survive from a start with parallel spins.", "Band gap (r²SCAN): none, so it is a metal. The density of states at the Fermi level, averaged over about 0.1 eV, is 0.49 per eV per atom.", "In r²SCAN it is a metal with spin–orbit coupling and without it. The coupling raises the density of states at the Fermi level by 0.04 per eV per atom, to 0.53.", "In r²SCAN the coupling raises the formation energy by 0.002 eV per atom, to 0.001."]}, "run_times": {"this_calculation": ["r²SCAN single point (1 atom, 7×7×7 k-mesh, spin-polarised): 3 s on 4 vCPUs (Intel Xeon).", "r²SCAN relaxation, 2 runs (1 atom, 3 steps): 3 s (14×14×14 k-mesh) and 7 s (19×19×19 k-mesh) on 4 vCPUs (Intel Xeon).", "r²SCAN single point with band energies (1 atom, 11×11×11 k-mesh, bands at 232 k-points): 2 s on 4 vCPUs (Intel Xeon).", "r²SCAN single point with density of states (1 atom, 16×16×16 k-mesh): 2 s on 4 vCPUs (Intel Xeon).", "r²SCAN+SOC single point with density of states (1 atom, 16×16×16 k-mesh): 8 s on 4 vCPUs (Intel Xeon).", "Together these used 1.7 vCPU-minutes."]}}